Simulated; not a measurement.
{"formula": "RaSrHfSnO6", "space_group": "F-43m", "property": "spin–orbit splittings at the band edges", "method": {"name": "r²SCAN with spin–orbit coupling", "program": "dft", "known_error": "In our tests on 11 semiconductors with no atom heavier than tellurium, r²SCAN's split-off energies were typically 5% under the measured ones (in Carrier and Wei, arXiv:cond-mat/0403409), while its gaps are usually too narrow, and its spin splittings have had only one test against measurement (Sakano et al., arXiv:1205.3005)."}, "notes": ["The bands, and so the gap, were made self-consistent with spin–orbit coupling, with no atom moved.", "The remaining notes are on the crystal's structure and ground state.", "Nearly all the compounds of Ra from which the hull is built are copies of like elements' compounds, so a missing competing phase is likelier than usual.", "The gap in r²SCAN is typically 20 to 30% too narrow, by our tests."], "values": {"r²SCAN_gap_without_the_coupling_eV": 4.64, "r²SCAN_gap_with_the_coupling_eV": 4.64, "valence_top_at": "Γ", "conduction_bottom_at": "Γ", "valence_split_off_energy_eV": 0.018, "valence_spin_splitting_meV": 0, "conduction_spin_splitting_meV": 0, "conduction_spin_splitting_coefficient_α_eV_Å": "under 0.05"}, "structure": {"cell": {"a": 8.29}, "sites": [["Ra", "4a", 0, 0, 0], ["Sr", "4b", 0.5, 0.5, 0.5], ["Hf", "4c", 0.25, 0.25, 0.25], ["Sn", "4d", 0.75, 0.75, 0.75], ["O", "24g", 0.5006, 0.25, 0.25]], "relaxed_in": "r²SCAN", "starting_structure": "a guess, made by putting other elements into another crystal's structure, with its cell estimated from like compounds, by learned potentials and a fit to DFT's volumes"}, "ground_state": {"method": "r²SCAN", "program": "dft", "energy_above_hull_meV_per_atom": 26, "magnetic_order": "none"}, "notes_on_the_results": {"notes": ["Without the coupling, the valence edge at Γ is a threefold level. With it, the edge there is fourfold, counting spins, and a twofold level lies 18 meV lower, which is the split-off energy.", "Without the coupling, the conduction edge isn't a threefold level that lies clear of the other bands, so it gets no split-off energy.", "Spins at the valence edge: the band's two branches lie within 1 meV of each other. At Γ the level is fourfold, or nearly, so no one linear coefficient describes it.", "Spins at the conduction edge: the band's two branches lie within 1 meV of each other. Near Γ they have no splitting that is linear in k, or one with a coefficient under 0.05 eV Å."]}, "run_times": {"this_property": ["r²SCAN+SOC single point with band energies (10 atoms, 4×4×4 k-mesh, with a search for the band edges over many further k-points): 39 s on 16 vCPUs (Intel Xeon)."]}}